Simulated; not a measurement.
{"formula": "TcCl3", "space_group": "C2/m", "property": "Bader charges", "method": {"name": "r²SCAN+rVV10, with Bader's analysis of the density", "program": "our DFT code", "known_error": "In our tests on over 100 crystals, our DFT code's and VASP's mean charges of an element differed by 0.01 e in the median, and by about 0.3 e at most, in perchlorates, where our DFT code's match a calculation with all the electrons."}, "notes": ["Sites are numbered by element in the order of the structure's list, and are given only where an element's atoms differ by 0.05 e or more.", "A Bader charge is not an oxidation state: in a salt it's usually smaller, and in an alloy it also counts how the atoms share the space.", "Our own script averages the atoms' charges, and gives any maximum of the density on a bond between two like atoms of a non-metal or metalloid to those atoms.", "The remaining notes are on the crystal's structure and ground state.", "A real form can lie above another if it is made at high pressure or temperature. DFT can also misrank two forms, as r²SCAN puts rutile above anatase, and hcp Co above bcc.", "Without a U, the gap in r²SCAN+rVV10 of a compound with moments on an open d shell can be several times too narrow.", "r²SCAN+rVV10 can choose the wrong magnetic order, or give one to a crystal that really has none."], "caution": "The crystal's structure or ground state is in some doubt; see the notes after the results.", "values": {"mean_charges_e": {"Tc": 1.34, "Cl": -0.45}, "charges_of_unlike_sites_e": {"Cl1": -0.39, "Cl2": -0.48}, "mean_basin_volumes_Å3": {"Tc": 12.9, "Cl": 24.1}}, "structure": {"cell": {"a": 6.027, "b": 9.573, "c": 6.208, "beta": 107.9}, "sites": [["Tc", "4g", 0, 0.1408, 0], ["Cl", "4i", 0.249, 0, 0.2695], ["Cl", "8j", 0.2349, 0.3306, 0.2201]], "relaxed_in": "r²SCAN+rVV10", "starting_structure": "a measured one from the Crystallography Open Database"}, "ground_state": {"method": "r²SCAN+rVV10", "program": "our DFT code", "energy_above_hull_meV_per_atom": 18, "magnetic_order": "antiferromagnetic", "kind_of_order_is_decided_in_this_method": false}, "notes_on_the_results": {"notes": ["The remaining notes are on the crystal's structure and ground state.", "The crystal lies 18 meV per atom above another structure of this formula, a measured one (COD 4103494) in space group R-3m.", "The magnetic order is undecided, since the lowest states are too close to rank with confidence."]}, "run_times": {"this_property": ["Our DFT code, r²SCAN+rVV10 single point with Bader charges (16 atoms, 147 k-points, spin-polarised): 36 s on 16 vCPUs (AMD EPYC)."]}}